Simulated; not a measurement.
{"formula": "NaCu3Ru4O12", "space_group": "Im-3", "property": "magnetic ground state among collinear orders", "method": {"name": "r²SCAN", "program": "dft", "known_error": "On oxides and halides that come out as metals without a U in our tests, it told rightly whether a magnet has a net moment or is an antiferromagnet in 25 of 44, and gave moments to 32 of 38 that have no magnetic order. Its competing phases and elements may have used one too. Put on one zero, their energies agreed within 0.13 meV per atom in nine of ten, but about one magnetic run in fifty ended in another state."}, "notes": ["The moments are spins alone, and a site's is that within a sphere whose radius is about 0.4 of its atom's shortest bond. That holds only a third to three quarters of a 4d or 5d ion's spin.", "Without a U, r²SCAN can turn an insulating oxide or halide with moments into a metal.", "r²SCAN can give a metal moments that are too large, or that the real one lacks, and can choose the wrong order."], "caution": "Some of these results are doubtful; see the notes after them.", "structure": {"cell": {"a": 7.38}, "sites": [["Na", "2a", 0, 0, 0], ["Cu", "6b", 0, 0.5, 0.5], ["Ru", "8c", 0.25, 0.25, 0.25], ["O", "24g", 0, 0.1755, 0.3118]], "relaxed_in": "r²SCAN", "starting_structure": "a measured one from the Crystallography Open Database"}, "values": {"magnetic_order": "ferrimagnetic", "kind_of_order_is_decided_in_this_method": true, "net_moment_μB_per_formula_unit": 6.0, "magnetisation_T": 0.35, "site_moments_μB": {"Cu": -0.38, "Ru": 1.05, "O": 0.12}, "spin_polarisation_at_fermi_level_percent": -100, "whole_band_gap_of_the_insulating_spin_eV": 0.57, "list_of_orders": [{"order": "the ground state's order (spins opposed in all of the Cu–Ru pairs at 3.20 Å, none of the Cu–Cu pairs at 3.69 Å and none of the Ru–Ru pairs at 3.69 Å)", "energy_meV_per_magnetic_atom": 0}, {"order": "spins opposed in 3/4 of the Cu–Ru pairs at 3.20 Å, 1/3 of the Cu–Cu pairs at 3.69 Å and 1/3 of the Ru–Ru pairs at 3.69 Å (0.3 μB on Cu)", "energy_meV_per_magnetic_atom": 30}, {"order": "parallel spins on Ru with Cu opposed", "energy_meV_per_magnetic_atom": 42}]}, "measured": ["Measurements find no magnetic order (a Pauli paramagnet; quoted by Krimmel et al., Physical Review B, 2009)."], "ground_state": {"method": "r²SCAN", "program": "dft", "energy_above_hull_meV_per_atom": 0}, "notes_on_the_results": {"notes": ["By their coarse meshes of k-points, the list's energies can be several meV off.", "The polarisation is averaged over about 0.1 eV, and is negative since it favours the minority spin.", "This is the lowest state found from 15 collinear starts. The list's distances and energies, per Ru, are from rougher runs with fewer k-points, on the structure relaxed from parallel spins. Some spins of a parallel start turned over by themselves, so there is no relaxed parallel state to compare with. The list leaves out further states, from +63 up.", "It is a half-metal, with its gap in the majority spin.", "The ground state leaves out spin–orbit coupling, which is strong on Ru, and can change or remove the moments, and with them the order and any gap."]}}